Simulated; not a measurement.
{"formula": "Y2Cr4Si3C3", "space_group": "C2/c", "property": "relaxed structure and formation energy", "method": {"name": "r²SCAN", "program": "dft", "known_error": "On magnetic metals in our tests, it missed measured formation enthalpies by 0.08 eV per atom and volumes by 2% on average. Its competing phases and elements may have used any of our builds. Put on one zero, their energies agreed within 0.13 meV per atom in nine of ten, but about one magnetic run in fifty ended in another state."}, "notes": ["A learned potential took the relaxation's first steps, and DFT finished it. No distortion of lower symmetry was looked for, except any that an order of spins or orbitals brings, so the crystal may be unstable against one.", "The hull is built from a list of measured and predicted phases of these elements, in the same method. Most of those were relaxed by a learned potential and then loosely by DFT, which in a few left the potential's cell as it was.", "In our tests the cohesive energies of 22 transition metals missed by 0.4 eV per atom on average, and a compound carries its elements' errors in proportion.", "A label such as Cr1 counts that element's sites, in the structure's order.", "Our list of phases has no other structure of this formula, so none was compared.", "r²SCAN puts the magnetic metals Cr, Fe and Co too low in energy beside many of their compounds, so one that has been made can seem unstable, most of all where that element is among its competing phases. In our tests, the formation energies of CoSb, Co₂P, Zr₂Co, HfCo₂, FeGe, FeSi and Cr₃Si lay about 0.1 to 0.2 eV per atom above measured ones, but those of Pt's alloys with Cr or Fe (CrPt₃, FePt, FePt₃ and Fe₃Pt) lay about as far below.", "r²SCAN can give a metal moments that are too large, or that the real one lacks, and can choose the wrong order."], "caution": "Some of these results are doubtful; see the notes after them.", "structure": {"cell": {"a": 9.133, "b": 5.281, "c": 13.177, "beta": 103.22}, "sites": [["Y", "8f", 0.0397, 0.0795, 0.8802], ["Cr", "8f", 0.1092, 0.4061, 0.079], ["Cr", "8f", 0.2289, 0.4224, 0.4212], ["Si", "4e", 0, 0.426, 0.25], ["Si", "8f", 0.2467, 0.1637, 0.2502], ["C", "4c", 0.25, 0.25, 0], ["C", "8f", 0.0903, 0.2702, 0.5001]], "relaxed_in": "r²SCAN", "before_relaxation": {"source": "a calculated one from the Open Quantum Materials Database", "space_group": "C2/c", "cell": {"a": 9.036, "b": 5.251, "c": 13.09, "beta": 103.41}, "sites": [["Y", "8f", 0.0389, 0.0808, 0.8771], ["Cr", "8f", 0.1085, 0.4061, 0.0768], ["Cr", "8f", 0.2294, 0.4222, 0.4233], ["Si", "4e", 0, 0.4222, 0.25], ["Si", "8f", 0.248, 0.1625, 0.2491], ["C", "4c", 0.25, 0.25, 0], ["C", "8f", 0.0897, 0.2684, 0.5002]]}}, "values": {"formation_energy_eV_per_atom": -0.352, "energy_above_hull_meV_per_atom": 64, "cohesive_energy_eV_per_atom": 5.27, "band_gap_eV": 0.0, "states_at_fermi_level_per_eV_per_atom": 0.2, "unenhanced_sommerfeld_coefficient_mJ_per_K2_per_mol_of_atoms": 0.47, "density_g_per_cm3": 5.43, "volume_Å3_per_atom": 12.89, "magnetic_order": "antiferromagnetic", "kind_of_order_is_decided_in_this_method": true, "net_moment_μB_per_formula_unit": 0.0, "dimensions_of_bonding": 3, "is_polar": false, "nearest_neighbours_Å": {"Cr–C": 1.98, "Y–C": 2.37, "Si–Si": 2.63}, "neighbours": {"Y": "3 C (1 at 2.37, 1 at 2.40 and 1 at 2.41 Å), 8 Cr at 3.01 to 3.14 Å, 6 Si at 3.06 to 3.18 Å and 2 Y at 3.34 and 3.50 Å", "Cr1 and Cr2": "3 C at 1.98 to 2.01 Å, 3 Si at 2.65 to 2.70 Å, 5 Cr at 2.72 to 3.10 Å and 4 Y at 3.01 to 3.14 Å", "Si1 and Si2": "4 Si at 2.63 to 2.64 Å, 4 Cr at 2.65 to 2.70 Å and 4 Y at 3.06 to 3.18 Å", "C1 and C2": "4 Cr at 1.98 to 2.01 Å and 2 Y at 2.37 to 2.41 Å [CCr₄Y₂ octahedron, angles 85 to 102°]"}, "lowest_mixture_of_other_formulas": [{"formula": "YCr2Si2", "space_group": "I4/mmm", "share_of_atoms": 0.521, "formation_energy_eV_per_atom": -0.567, "structure_is_from": "the Materials Project"}, {"formula": "YCr4C4", "space_group": "I4/m", "share_of_atoms": 0.188, "formation_energy_eV_per_atom": -0.18, "structure_is_by_analogy": true}, {"formula": "Y2Cr2Si2C", "space_group": "C2/m", "share_of_atoms": 0.146, "formation_energy_eV_per_atom": -0.595, "structure_is_from": "Alexandria"}, {"formula": "C", "share_of_atoms": 0.146}], "energy_above_that_mixture_meV_per_atom": 64}, "notes_on_the_results": {"notes": ["The states at the Fermi level are averaged over about 0.1 eV. Its bands overlap so little that this average may be what gives it most of them, so they and the Sommerfeld coefficient are only rough.", "Through its 3 C, Y shares edges with 1 Y and 2 Cr, and corners with 1 Y (Y–C–Y 180°) and 8 Cr. Through its 3 C, each Cr shares edges with 1 Y and 2 Cr, and corners with 4 Y and 5 Cr (Cr–C–Cr 95 to 180°). That count leaves out Si.", "The formation energy is relative to hcp Y (ferromagnetic in r²SCAN, unlike the real metal; the moments lower that metal by about 40 meV per Y atom), antiferromagnetic bcc Cr, diamond Si and graphite.", "It has no gap, as the valence and conduction bands overlap, by at least 0.12 eV."]}, "run_times": {"relaxation_and_ground_state": ["The learned potential PET-OMat, first guess at the structure, which DFT may not use (24 atoms): 17 s on 4 vCPUs (AMD EPYC).", "r²SCAN single point (24 atoms, 36 k-points, spin-polarised): 51 s on 4 vCPUs (Intel Xeon).", "r²SCAN single point, 63 runs: from 13 s (24 atoms, 192 k-points, light settings) to 4.6 min (24 atoms, 192 k-points, spin-polarised, light settings) on 16 vCPUs, summing to 1.8 h.", "r²SCAN relaxation, 6 runs (spin-polarised): from 45 s (24 atoms, 144 k-points, 6 steps) to 3.6 min (48 atoms, 72 k-points, 6 steps) on 16 vCPUs, summing to 13 min.", "r²SCAN single point (24 atoms, 144 k-points, spin-polarised, light settings): 3.0 min on 16 vCPUs (Intel Xeon).", "r²SCAN single point with band energies, 2 runs (24 atoms, 288 k-points, spin-polarised): 3.1 min (bands at 75 k-points) and 7.1 min (bands at 203 k-points) on 16 vCPUs (Intel Xeon).", "Together these used 36 vCPU-hours."]}}